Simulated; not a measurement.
{"material": "amorphous Mo₅₅B₁₇Ta₁₇Co₁₁", "nominal_atomic_percent": {"B": 17.0, "Co": 11.0, "Mo": 55.0, "Ta": 17.0}, "how_its_cells_were_made": "The learned potential PET-OMat-S 1.0 cooled 6 melts of about 100 atoms (starting temperature 4400 to 4500 K) at 120 K/ps, with its pressure corrected to DFT's, to 45% of their starting temperature, and then to 300 K in a few ps. VASP, in r²SCAN at one k-point, with collinear spin from a ferromagnetic start, then relaxed each glass's atoms and volume at 0 K. So fast a quench leaves more disorder than a real glass has, and the composition may really crystallise or unmix.", "cell": "Number 2 of 6. One cell's values scatter about the glass's.", "atoms_in_the_cell": {"B": 18, "Co": 11, "Mo": 56, "Ta": 17}, "structure": {"method": "A learned potential's quench, relaxed in r²SCAN by VASP.", "cubic_cell_side_angstrom": 11.286, "positions_angstrom": {"B": [[10.44, 1.52, 4.92], [6.67, 5.74, 7.61], [6.49, 8.31, 11.12], [10.44, 3.81, 2.63], [2.51, 2.39, 6.21], [5.02, 7.0, 2.07], [9.23, 10.92, 0.38], [8.38, 5.95, 8.12], [0.84, 3.17, 2.91], [6.05, 4.19, 7.04], [8.79, 3.04, 1.6], [1.51, 1.9, 1.91], [6.5, 0.43, 5.99], [3.8, 8.05, 8.21], [3.19, 5.72, 5.96], [3.43, 3.42, 10.49], [7.87, 1.1, 9.1], [6.89, 8.77, 9.48]], "Co": [[2.67, 4.92, 9.49], [1.41, 7.63, 1.05], [4.13, 3.7, 6.64], [9.99, 1.84, 8.99], [2.42, 9.39, 8.32], [9.15, 5.13, 1.78], [5.17, 10.06, 6.01], [8.31, 10.77, 2.06], [0.12, 9.08, 7.88], [8.31, 0.27, 7.28], [10.24, 7.07, 1.33]], "Mo": [[1.34, 1.2, 4.42], [6.13, 2.04, 7.56], [5.97, 11.1, 3.79], [5.93, 8.08, 7.44], [0.84, 5.67, 10.97], [10.29, 8.42, 5.58], [3.59, 8.03, 5.95], [11.2, 8.05, 10.08], [6.98, 10.7, 10.84], [10.47, 6.41, 7.09], [4.26, 1.18, 5.59], [10.83, 9.68, 1.24], [4.69, 8.92, 10.12], [3.49, 8.57, 1.68], [7.09, 6.71, 1.33], [1.14, 6.36, 5.17], [2.67, 7.37, 10.11], [0.7, 5.39, 2.5], [2.37, 11.22, 6.63], [6.75, 6.51, 9.78], [7.21, 4.21, 0.39], [10.44, 4.25, 8.28], [8.31, 0.68, 4.47], [1.43, 9.39, 5.1], [6.88, 1.73, 2.07], [5.41, 5.72, 5.52], [7.93, 7.14, 5.91], [5.23, 4.0, 9.29], [0.45, 8.1, 3.19], [1.68, 4.42, 7.15], [3.76, 1.73, 2.79], [1.75, 7.02, 7.67], [5.83, 1.62, 10.13], [10.39, 1.54, 2.46], [10.46, 10.53, 3.86], [2.76, 1.39, 11.24], [1.13, 3.0, 9.76], [11.13, 3.81, 4.94], [4.98, 2.97, 0.79], [9.92, 5.98, 4.15], [6.1, 9.29, 1.72], [9.04, 2.34, 6.55], [4.06, 11.19, 9.06], [4.46, 11.14, 0.94], [0.42, 2.11, 6.99], [1.09, 0.36, 8.89], [7.79, 9.7, 5.63], [3.6, 10.17, 3.94], [8.21, 4.63, 6.25], [3.15, 6.57, 3.33], [6.42, 10.58, 8.2], [7.4, 5.73, 3.69], [8.53, 1.62, 11.19], [4.33, 5.95, 8.02], [3.17, 2.24, 8.41], [2.35, 3.9, 1.23]], "Ta": [[6.06, 2.81, 4.87], [10.4, 3.64, 0.06], [1.69, 10.89, 2.21], [9.78, 10.63, 9.49], [8.79, 8.43, 8.17], [5.69, 8.03, 4.11], [1.92, 9.9, 10.83], [10.58, 11.02, 6.54], [2.85, 3.9, 4.35], [0.05, 0.9, 0.03], [5.2, 4.63, 2.74], [8.65, 8.44, 3.14], [8.54, 3.31, 3.81], [8.69, 8.64, 0.02], [9.33, 6.04, 10.26], [4.38, 5.77, 0.18], [7.95, 3.64, 9.05]]}}, "density": {"method": "The volume that VASP's r²SCAN gave after the learned potential's quench.", "known_error": "Against 31 measured amorphous metals it was 3% high on average, and its root-mean-square error in a change was 9%.", "g_per_cm3": 10.7}}